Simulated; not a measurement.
{"series": "Zn0.67Mg0.33O with 6 X on cation sites and 3 cation vacancies, in a cell of 48 formula units, stress-free", "what_changes": "the element X", "about": "These values are gathered from the members' own records, and the series may have further members that aren't given here. A pair of members is compared in the methods that have both. The methods disagree on it if two put it in opposite orders, each by more than any stated margin, and it's otherwise too close to tell if one is within that margin. Signs are counted likewise. A percentage is null where the mean size is within the margin. Agreement between methods doesn't show that they're right.", "quantities": [{"quantity": "the rock salt phase's energy over the wurtzite phase's, in meV per formula unit", "methods_and_checks": ["DFT, from structures that the learned potential PET-MAD proposed. Each semilocal functional has its own relaxations, and any other method is a single point on those of r²SCAN+rVV10. Rock salt's cations are always quasi-random. The nearest checks against measurements follow, for r²SCAN+rVV10. The dopant's share past which rock salt is lower than wurtzite, against where it first appears in films: 33% off on 4 values (mark 25%). This missed our marks. It's 49% against 35 to 40% in AlScN, 37% against 58% in ZnMgO, and 19% against 30% in AlCrN."], "members": [{"member": "Al", "r²SCAN+rVV10": -39.2, "r²SCAN": 5.5, "PBEsol": -5.4, "LDA": -36.8, "HSE06": 46.3}, {"member": "Ga", "r²SCAN+rVV10": -53.7, "r²SCAN": -6.8, "PBEsol": -4.7, "LDA": -35.1, "HSE06": 43.1}, {"member": "In", "note": "The wurtzite phase isn't kept in r²SCAN, PBEsol and LDA.", "r²SCAN+rVV10": -82.1, "HSE06": 7.7}, {"member": "Sc", "r²SCAN+rVV10": -141.0, "r²SCAN": -96.2, "PBEsol": -88.5, "LDA": -122.4, "HSE06": -55.0}, {"member": "Y", "r²SCAN+rVV10": -63.2, "r²SCAN": -24.1, "PBEsol": -25.0, "LDA": -45.8, "HSE06": 10.4}, {"member": "La", "note": "Its own record lists a doubt. In r²SCAN, the rock salt phase distorted past our own limit of 0.40 Å rms.", "r²SCAN+rVV10": 28.7, "PBEsol": 52.1, "LDA": 38.5, "HSE06": 93.8}], "agreement": {"margin": 2.0, "all methods": {"on_each_member's_sign": {"agree": 2, "disagree": 4}, "on_each_pair's_order": {"agree": 14, "disagree": 0, "too_close_to_tell": 1}}, "HSE06 against r²SCAN+rVV10": {"on_each_member's_sign": {"agree": 2, "disagree": 4}, "on_each_pair's_order": {"agree": 15, "disagree": 0}, "mean_difference": 82.8, "mean_absolute_difference_as_percent_of_the_mean_size": 121.8, "mean_absolute_difference_in_changes_between_members_as_percent_of_their_mean_size": 21.0}, "PBEsol against r²SCAN+rVV10": {"on_each_member's_sign": {"agree": 5, "disagree": 0}, "on_each_pair's_order": {"agree": 9, "disagree": 0, "too_close_to_tell": 1}, "mean_difference": 39.4, "mean_absolute_difference_as_percent_of_the_mean_size": 60.4, "mean_absolute_difference_in_changes_between_members_as_percent_of_their_mean_size": 20.2}, "LDA against r²SCAN+rVV10": {"on_each_member's_sign": {"agree": 5, "disagree": 0}, "on_each_pair's_order": {"agree": 9, "disagree": 0, "too_close_to_tell": 1}, "mean_difference": 13.4, "mean_absolute_difference_as_percent_of_the_mean_size": 20.5, "mean_absolute_difference_in_changes_between_members_as_percent_of_their_mean_size": 11.3}, "r²SCAN against r²SCAN+rVV10": {"on_each_member's_sign": {"agree": 3, "disagree": 1}, "on_each_pair's_order": {"agree": 6, "disagree": 0}, "mean_difference": 43.9, "mean_absolute_difference_as_percent_of_the_mean_size": 59.1, "mean_absolute_difference_in_changes_between_members_as_percent_of_their_mean_size": 7.5}}}, {"quantity": "the wurtzite phase's gap, in eV", "methods_and_checks": ["DFT, from structures that the learned potential PET-MAD proposed. Each semilocal functional has its own relaxations, and any other method is a single point on those of r²SCAN+rVV10. The gap counts a defect's level. The nearest checks against measurements follow. The HSE06 gap, against AlScN, AlBN, AlYN and ZnMgO films: 12% off on 13 values (mark 10%); the changes are 39% off; 7 of 8 go the right way. This missed our marks."], "members": [{"member": "Al", "r²SCAN+rVV10": 1.95, "r²SCAN": 1.97, "PBEsol": 1.38, "LDA": 1.49, "HSE06": 3.17}, {"member": "Ga", "r²SCAN+rVV10": 1.85, "r²SCAN": 1.86, "PBEsol": 1.25, "LDA": 1.39, "HSE06": 3.05}, {"member": "In", "note": "The wurtzite phase isn't kept in r²SCAN, PBEsol and LDA.", "r²SCAN+rVV10": 1.63, "HSE06": 2.8}, {"member": "Sc", "r²SCAN+rVV10": 1.89, "r²SCAN": 1.93, "PBEsol": 1.39, "LDA": 1.51, "HSE06": 3.02}, {"member": "Y", "r²SCAN+rVV10": 2.3, "r²SCAN": 2.28, "PBEsol": 1.71, "LDA": 1.88, "HSE06": 3.44}, {"member": "La", "r²SCAN+rVV10": 2.13, "r²SCAN": 2.16, "PBEsol": 1.59, "LDA": 1.69, "HSE06": 3.24}], "agreement": {"margin": 0.03, "all methods": {"on_each_member's_sign": {"agree": 6, "disagree": 0}, "on_each_pair's_order": {"agree": 13, "disagree": 0, "too_close_to_tell": 2}}, "HSE06 against r²SCAN+rVV10": {"on_each_member's_sign": {"agree": 6, "disagree": 0}, "on_each_pair's_order": {"agree": 14, "disagree": 0, "too_close_to_tell": 1}, "mean_difference": 1.16, "mean_absolute_difference_as_percent_of_the_mean_size": 59.3, "mean_absolute_difference_in_changes_between_members_as_percent_of_their_mean_size": 18.6}, "r²SCAN against r²SCAN+rVV10": {"on_each_member's_sign": {"agree": 5, "disagree": 0}, "on_each_pair's_order": {"agree": 10, "disagree": 0}, "mean_difference": 0.016, "mean_absolute_difference_as_percent_of_the_mean_size": 1.2, "mean_absolute_difference_in_changes_between_members_as_percent_of_their_mean_size": 12.3}, "PBEsol against r²SCAN+rVV10": {"on_each_member's_sign": {"agree": 5, "disagree": 0}, "on_each_pair's_order": {"agree": 9, "disagree": 0, "too_close_to_tell": 1}, "mean_difference": -0.56, "mean_absolute_difference_as_percent_of_the_mean_size": 27.7, "mean_absolute_difference_in_changes_between_members_as_percent_of_their_mean_size": 21.9}, "LDA against r²SCAN+rVV10": {"on_each_member's_sign": {"agree": 5, "disagree": 0}, "on_each_pair's_order": {"agree": 9, "disagree": 0, "too_close_to_tell": 1}, "mean_difference": -0.432, "mean_absolute_difference_as_percent_of_the_mean_size": 21.3, "mean_absolute_difference_in_changes_between_members_as_percent_of_their_mean_size": 17.5}}}, {"quantity": "the barrier to uniform reversal by the layered hexagonal structure, in meV per formula unit", "methods_and_checks": ["DFT, from structures that the learned potential PET-MAD proposed. Each semilocal functional has its own relaxations, and any other method is a single point on those of r²SCAN+rVV10. A barrier is its top over the starting state, so it leaves out the larger climb from any lower structure on the way. Barriers have no measured values. The nearest checks against measurements follow, for r²SCAN+rVV10. The steepest slope of a uniform reversal's energy against its polarisation, in stress-free cells, against alloy films' coercive fields: 4.0 times as large on 9 values (mark 50%). This missed our marks. In clamped AlScN it's 6 times. Films switch by nuclei and moving walls. That slope's relative changes, against those of coercive fields: the changes are 39% off; 12 of 14 go the right way. This met our marks."], "members": [{"member": "Al", "r²SCAN+rVV10": 23.7, "r²SCAN": 30.6, "PBEsol": 26.4, "LDA": 21.2, "HSE06": 37.1}, {"member": "Ga", "r²SCAN+rVV10": 26.0, "r²SCAN": 32.0, "PBEsol": 28.5, "LDA": 25.4, "HSE06": 37.2}, {"member": "In", "note": "The wurtzite phase isn't kept in r²SCAN, PBEsol and LDA.", "r²SCAN+rVV10": 8.5, "HSE06": 18.0}, {"member": "Sc", "note": "No value, as the reversed state flattened into the non-polar layered structure."}, {"member": "Y", "note": "No value, as the reversed state had 2 of its 24 columns turn back."}, {"member": "La", "note": "No value, as the reversed state had 1 of its 24 columns turn back."}], "agreement": {"margin": 2.0, "all methods": {"on_each_member's_sign": {"agree": 3, "disagree": 0}, "on_each_pair's_order": {"agree": 2, "disagree": 0, "too_close_to_tell": 1}}, "HSE06 against r²SCAN+rVV10": {"on_each_member's_sign": {"agree": 3, "disagree": 0}, "on_each_pair's_order": {"agree": 2, "disagree": 0, "too_close_to_tell": 1}, "mean_difference": 11.4, "mean_absolute_difference_as_percent_of_the_mean_size": 58.6, "mean_absolute_difference_in_changes_between_members_as_percent_of_their_mean_size": 22.3}, "r²SCAN against r²SCAN+rVV10": {"on_each_member's_sign": {"agree": 2, "disagree": 0}, "on_each_pair's_order": {"agree": 0, "disagree": 0, "too_close_to_tell": 1}, "mean_difference": 6.45, "mean_absolute_difference_as_percent_of_the_mean_size": 26.0, "mean_absolute_difference_in_changes_between_members_as_percent_of_their_mean_size": 39.1}, "PBEsol against r²SCAN+rVV10": {"on_each_member's_sign": {"agree": 2, "disagree": 0}, "on_each_pair's_order": {"agree": 1, "disagree": 0}, "mean_difference": 2.6, "mean_absolute_difference_as_percent_of_the_mean_size": 10.5, "mean_absolute_difference_in_changes_between_members_as_percent_of_their_mean_size": 8.7}, "LDA against r²SCAN+rVV10": {"on_each_member's_sign": {"agree": 2, "disagree": 0}, "on_each_pair's_order": {"agree": 1, "disagree": 0}, "mean_difference": -1.55, "mean_absolute_difference_as_percent_of_the_mean_size": 6.2, "mean_absolute_difference_in_changes_between_members_as_percent_of_their_mean_size": 82.6}}}, {"quantity": "the barrier on the lowest free path found, in meV per formula unit", "methods_and_checks": ["DFT, from structures that the learned potential PET-MAD proposed. Each semilocal functional has its own relaxations, and any other method is a single point on those of r²SCAN+rVV10. A barrier is its top over the starting state, so it leaves out the larger climb from any lower structure on the way. On a free path the rows of atoms needn't reverse in step, so its barrier depends on the cell's size. The main method is r²SCAN+rVV10. The other methods have only the saddle that is highest in the main one. Barriers have no measured values. The nearest checks against measurements follow, for r²SCAN+rVV10. The steepest slope of a uniform reversal's energy against its polarisation, in stress-free cells, against alloy films' coercive fields: 4.0 times as large on 9 values (mark 50%). This missed our marks. In clamped AlScN it's 6 times. Films switch by nuclei and moving walls. That slope's relative changes, against those of coercive fields: the changes are 39% off; 12 of 14 go the right way. This met our marks."], "members": [{"member": "Al", "r²SCAN+rVV10": 17.9, "r²SCAN": 24.4, "PBEsol": 21.2, "LDA": 16.3, "HSE06": 30.4}, {"member": "Ga", "r²SCAN+rVV10": 17.7, "r²SCAN": 17.5, "PBEsol": 14.9, "LDA": 15.7, "HSE06": 17.8}, {"member": "In", "note": "The wurtzite phase isn't kept in r²SCAN, PBEsol and LDA. Its own record lists a doubt. In PET-MAD the free path passes through a structure 13 meV per formula unit below both polar states. The barrier that is given counts from the start, and the climb out of that structure is larger.", "r²SCAN+rVV10": 2.2, "HSE06": 8.3}, {"member": "Sc", "note": "No value, for a reason that its own record gives."}, {"member": "Y", "note": "No value, for a reason that its own record gives."}, {"member": "La", "note": "No value, for a reason that its own record gives."}], "agreement": {"margin": 2.0, "all methods": {"on_each_member's_sign": {"agree": 3, "disagree": 0}, "on_each_pair's_order": {"agree": 2, "disagree": 0, "too_close_to_tell": 1}}, "HSE06 against r²SCAN+rVV10": {"on_each_member's_sign": {"agree": 3, "disagree": 0}, "on_each_pair's_order": {"agree": 2, "disagree": 0, "too_close_to_tell": 1}, "mean_difference": 6.23, "mean_absolute_difference_as_percent_of_the_mean_size": 49.5, "mean_absolute_difference_in_changes_between_members_as_percent_of_their_mean_size": 79.0}, "r²SCAN against r²SCAN+rVV10": {"on_each_member's_sign": {"agree": 2, "disagree": 0}, "on_each_pair's_order": {"agree": 0, "disagree": 0, "too_close_to_tell": 1}, "mean_difference": 3.15, "mean_absolute_difference_as_percent_of_the_mean_size": 18.8, "mean_absolute_difference_in_changes_between_members_as_percent_of_their_mean_size": null}, "PBEsol against r²SCAN+rVV10": {"on_each_member's_sign": {"agree": 2, "disagree": 0}, "on_each_pair's_order": {"agree": 0, "disagree": 0, "too_close_to_tell": 1}, "mean_difference": 0.25, "mean_absolute_difference_as_percent_of_the_mean_size": 17.1, "mean_absolute_difference_in_changes_between_members_as_percent_of_their_mean_size": null}, "LDA against r²SCAN+rVV10": {"on_each_member's_sign": {"agree": 2, "disagree": 0}, "on_each_pair's_order": {"agree": 0, "disagree": 0, "too_close_to_tell": 1}, "mean_difference": -1.8, "mean_absolute_difference_as_percent_of_the_mean_size": 10.1, "mean_absolute_difference_in_changes_between_members_as_percent_of_their_mean_size": null}}}, {"quantity": "the polarisation that reverses by the layered hexagonal structure, in μC/cm²", "methods_and_checks": ["DFT, from structures that the learned potential PET-MAD proposed. Each semilocal functional has its own relaxations, and any other method is a single point on those of r²SCAN+rVV10. The nearest checks against measurements follow, for r²SCAN+rVV10. The polarisation, against the remanent one of AlScN, AlBN, AlYN, AlGdN, GaScN and ZnMgO films: 7% off on 15 values (mark 10%); the changes are 37% off; 6 of 6 go the right way. This met our marks."], "members": [{"member": "Al", "r²SCAN+rVV10": 80.2, "r²SCAN": 80.3, "PBEsol": 80.4, "LDA": 82.1}, {"member": "Ga", "r²SCAN+rVV10": 73.4, "r²SCAN": 74.0, "PBEsol": 73.9, "LDA": 75.3}, {"member": "In", "note": "The wurtzite phase isn't kept in r²SCAN, PBEsol and LDA.", "r²SCAN+rVV10": 52.6}, {"member": "Sc", "note": "No value, as the reversed state flattened into the non-polar layered structure."}, {"member": "Y", "note": "No value, as the reversed state had 2 of its 24 columns turn back."}, {"member": "La", "note": "No value, as the reversed state had 1 of its 24 columns turn back."}], "agreement": {"margin": 0.3, "all methods": {"on_each_member's_sign": {"agree": 2, "disagree": 0}, "on_each_pair's_order": {"agree": 1, "disagree": 0}}, "r²SCAN against r²SCAN+rVV10": {"on_each_member's_sign": {"agree": 2, "disagree": 0}, "on_each_pair's_order": {"agree": 1, "disagree": 0}, "mean_difference": 0.35, "mean_absolute_difference_as_percent_of_the_mean_size": 0.5, "mean_absolute_difference_in_changes_between_members_as_percent_of_their_mean_size": 7.4}, "PBEsol against r²SCAN+rVV10": {"on_each_member's_sign": {"agree": 2, "disagree": 0}, "on_each_pair's_order": {"agree": 1, "disagree": 0}, "mean_difference": 0.35, "mean_absolute_difference_as_percent_of_the_mean_size": 0.5, "mean_absolute_difference_in_changes_between_members_as_percent_of_their_mean_size": 4.4}, "LDA against r²SCAN+rVV10": {"on_each_member's_sign": {"agree": 2, "disagree": 0}, "on_each_pair's_order": {"agree": 1, "disagree": 0}, "mean_difference": 1.9, "mean_absolute_difference_as_percent_of_the_mean_size": 2.5, "mean_absolute_difference_in_changes_between_members_as_percent_of_their_mean_size": 0.0}}}]}